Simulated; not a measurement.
{"formula": "Ti3Fe2Sn3", "space_group": "P-62m", "property": "optical response and colour of a metal", "method": {"name": "r²SCAN", "program": "dft", "known_error": "In our tests on 21 metals, its reflectance near 633 nm missed the measured one by 4 percentage points in the median, but by 19 to 28 in copper, TiN and AuAl₂, and in an earlier test by 38 in VN."}, "notes": ["The spectrum is that of independent particles, without local fields or spin–orbit coupling. The free electrons' damping isn't calculated, but taken as 0.1 eV. The transitions between bands are smeared by 0.1 eV, and their lifetimes, which would smooth peaks and dips, are left out.", "A reflectance is a flat surface's at normal incidence, and the colour is that of its mirror reflection in daylight. They and ε are means over polarisations. The film is free-standing and has that mean ε, and the sunlight is AM1.5G. The sphere is far smaller than the wavelength, and a value for a range is a mean over photon energy.", "These are the figures of the magnetic order that is given, and can change much with that order. The plasma energy and colour can be far off if the moments are false.", "The lowest plasmon is taken as the first energy at which ε₁ rises through zero with an ε₂ under 2, or under 5 if that zero is sharp. The strongest peak of energy loss can lie far higher. Over 8 eV ε₁ often grazes zero, so the plasmon can be many eV wide, and another zero could have counted. Its energy hasn't been tested against measurement.", "The remaining notes are on the crystal's structure and ground state.", "r²SCAN puts the magnetic metals Cr, Fe and Co too low in energy beside many of their compounds, so one that has been made can seem unstable, most of all where that element is among its competing phases.", "r²SCAN can give a metal moments that are too large, or that the real one lacks, and can choose the wrong order."], "structure": {"cell": {"a": 7.111, "c": 3.138}, "sites": [["Ti", "3f", 0.4027, 0, 0], ["Fe", "2d", "1/3", "2/3", 0.5], ["Sn", "3g", 0.7432, 0, 0.5]], "relaxed_in": "r²SCAN", "starting_structure": "a calculated one from the Alexandria database"}, "values": {"unscreened_plasma_energy_of_free_electrons_eV": 2.31, "least_unscreened_plasma_energy_over_polarisations_eV": 1.69, "polarisation_of_plasmon_and_onset": "along c", "lowest_plasmon_eV": 16.19, "interband_onset_eV": null, "reflectance_percent": {"450 nm": 51, "550 nm": 54, "633 nm": 54, "650 nm": 56}, "permittivity_at_633_nm": {"ε1": 0.2, "ε2": 21}, "interband_ε2": {"0.5 eV": 60, "0.75 eV": 66, "1 eV": 47, "1.25 eV": 39, "1.5 eV": 32, "2 eV": 20, "3 eV": 18, "5 eV": 10}, "colour_CIELAB": {"L*": 78, "a*": -2, "b*": 2, "C*": 3}, "sunlight_absorbed_by_an_opaque_piece_percent": 42, "daylight_through_a_10_nm_film_percent": 20, "width_of_hyperbolic_range_eV": 0.0, "absorption_of_a_small_sphere_in_water_um2_per_um3": {"400 to 700 nm": 13, "700 to 1350 nm": 3.9}, "mean_interband_ε2_from_800_to_2500_nm": 48}, "ground_state": {"method": "r²SCAN", "program": "dft", "energy_above_hull_meV_per_atom": 95, "magnetic_order": "antiferromagnetic"}, "notes_on_the_results": {"notes": ["The free electrons' plasma energy is 2.31 eV (1.7 across c and 3.2 along c). The plasmon is given for light polarised along c, where the crystal conducts best. That polarisation's ε₁ first rises through zero at 0.31 eV, but with an ε₂ of 75 that is too damped to count as a plasmon. The lowest zero that is sharp, or has little loss, is the plasmon at 16.19 eV.", "Up to 8 eV, the mean ε₂ of the transitions between bands has a local peak of 69 at 0.7 eV. For light polarised along c, the ε₂ of the transitions between bands is already over 1 at 0.3 eV, the lowest energy that is looked at, so no onset is given. A clear window, in which it stays under 1 just above the plasmon, is looked for only where the plasmon lies under 5 eV.", "At 633 nm, by axis, ε is 0.57 + 21i across c and −0.54 + 21i along c.", "The absorption of a small sphere of it in water has no strong, clear peak between 0.5 and 5 eV, but rises to 51 μm² per μm³ by 5 eV. The sphere's plasmon needs ε₁ near −3.5 and a small ε₂.", "From 0.89 eV to 1.77 eV, ε₁ is negative for one polarisation and positive for another, and that is the widest of several such stretches. But to count as hyperbolic it has to be larger in size than ε₂ in both, and no such range is 0.05 eV wide. Within that stretch it comes nearest at 1.08 eV, where ε is 13 + 41i across c and −9.1 + 47i along c."]}, "run_times": {"this_property": ["r²SCAN single point with independent-particle optics (8 atoms, 784 k-points, 123 bands, k·p interpolation between the k-points, spin-polarised): 62 s on 16 vCPUs (AMD EPYC)."]}}